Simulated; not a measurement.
{"formula": "CsK2AlAs2", "space_group": "Ibam", "property": "band gap", "method": {"name": "HSE06, without phonons or spin–orbit coupling, but for the values that name the coupling", "program": "dft", "known_error": "In our tests on 150 semiconductors to which it gave 1 to 4 eV, HSE06 missed the measured gap by 0.3 eV on average, and was up to about 1 eV too narrow in ionic ones."}, "values": {"band_gap_eV": 1.14, "gap_type": "direct", "valence_top_at": "Γ", "conduction_bottom_at": "Γ", "least_direct_gap_eV": 1.14, "band_gap_with_spin_orbit_eV": 1.14}, "structure": {"cell": {"a": 8.656, "b": 13.596, "c": 6.793}, "sites": [["Cs", "4a", 0, 0, 0.25], ["K", "8j", 0.1846, 0.3179, 0], ["Al", "4b", 0.5, 0, 0.25], ["As", "8j", 0.1635, 0.5926, 0]], "relaxed_in": "r²SCAN+rVV10", "starting_structure": "a calculated one from the Alexandria database"}, "ground_state": {"method": "r²SCAN+rVV10", "program": "dft", "energy_above_hull_meV_per_atom": 52, "band_gap_eV": 0.8, "magnetic_order": "none"}, "notes_on_the_results": {"notes": ["Spin–orbit coupling doesn't change the gap in r²SCAN on this structure, and so is taken not to change HSE06's."]}, "run_times": {"this_property": ["HSE06 single point with band energies (12 atoms, 48 k-points, bands at 3 k-points): 31 s on 16 vCPUs (Intel Xeon).", "r²SCAN single point, 2 runs (12 atoms): 8 s (24 k-points) and 21 s (120 k-points) on 4 vCPUs (Intel Xeon).", "r²SCAN single point with band energies (12 atoms, 72 k-points, bands at 76 k-points): 8 s on 16 vCPUs (AMD EPYC).", "r²SCAN single point with band energies (12 atoms, 72 k-points, bands at 4 k-points): 15 s on 4 vCPUs (Intel Xeon).", "r²SCAN+SOC single point with band energies (12 atoms, 48 k-points, with a search for the band edges over many further k-points): 20 s on 16 vCPUs (Intel Xeon).", "Together these used 19 vCPU-minutes.", "Of these, the runs added for a study of the band edges with spin–orbit coupling (methods run: r²SCAN, r²SCAN+SOC) used 10 vCPU-minutes.", "A calculation may also rest on runs that weren't added for it."]}}